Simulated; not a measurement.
{"formula": "CoPtTaO6", "space_group": "P4_2nm", "property": "electric field gradients and quadrupole couplings", "method": {"name": "r²SCAN+U (U = 2.3 eV on Co)", "program": "dft", "known_error": "In our tests on 74 crystals, none a known magnet or with a U, 83 quadrupole couplings lay typically 10% from the measured ones, but small ones can be far off, and in four salts with nearly degenerate d orbitals Fe's Mössbauer splittings were mostly 1.6 to 3 times too large."}, "notes": ["The gradients are for atoms at rest. Vzz is the tensor's principal value of largest size. A coupling is the size of eQVzz/h, for the isotope's tabulated quadrupole moment Q (Stone, IAEA, INDC(NDS)-0833, 2021). A site's number counts its element's sites in the structure's order.", "Spin–orbit coupling is left out, which can move the gradients at and beside Pt and Ta. In our tests it moved some heavy elements' by next to nothing, and Bi's in Bi₂Se₃ by over half.", "The remaining notes are on the crystal's structure and ground state.", "In a compound of low-spin Fe, Co or Ni without moments, the gap in r²SCAN+U can be too wide as well as too narrow."], "caution": "Some of these results are doubtful; see the notes after them.", "structure": {"cell": {"a": 4.571, "c": 9.012}, "sites": [["Co", "2a", 0, 0, 0], ["Pt", "2a", 0, 0, 0.3357], ["Ta", "2a", 0, 0, 0.665], ["O", "4c", 0.1903, 0.1903, 0.1615], ["O", "4c", 0.1915, 0.1915, 0.8353], ["O", "4c", 0.2068, 0.2068, 0.5069]], "relaxed_in": "r²SCAN+U (U = 2.3 eV on Co)", "starting_structure": "a calculated one from the Alexandria database"}, "values": {"sites": {"Co": {"Vzz_1e21_V_per_m2": -1.95, "asymmetry": 0.97, "isotope": "59Co", "quadrupole_coupling_size_MHz": 19.8, "highest_NQR_line_MHz": 3.82}, "Pt": {"Vzz_1e21_V_per_m2": null}, "Ta": {"Vzz_1e21_V_per_m2": -10.6, "asymmetry": 0.37, "isotope": "181Ta", "quadrupole_coupling_size_MHz": 809, "highest_NQR_line_MHz": 171}, "O1": {"Vzz_1e21_V_per_m2": -12.3, "asymmetry": 0.72, "isotope": "17O", "quadrupole_coupling_size_MHz": 7.64, "highest_NQR_line_MHz": 2.12}, "O2": {"Vzz_1e21_V_per_m2": 11.3, "asymmetry": 0.77, "isotope": "17O", "quadrupole_coupling_size_MHz": 7.01, "highest_NQR_line_MHz": 1.93}, "O3": {"Vzz_1e21_V_per_m2": 11.8, "asymmetry": 0.79, "isotope": "17O", "quadrupole_coupling_size_MHz": 7.32, "highest_NQR_line_MHz": 2.0}}}, "ground_state": {"method": "r²SCAN+U", "program": "dft", "energy_above_hull_meV_per_atom": 46, "magnetic_order": "none"}, "notes_on_the_results": {"notes": ["In 10²¹ V/m², Vzz comes out as −9.28 (asymmetry 0.65) at Pt. That isn't given as a value, since it's what is left of large parts that cancel, on which our codes have disagreed.", "By Löwdin's projections, Co's d orbitals hold 7.21 electrons, and dxy + dx²−y² − (dxz + dyz)/2 − dz² is −0.01, with z along the axis of Vzz. These counts move charge from anions to cations, so they compare only between sites with like neighbours, and to about 0.03 electron. A positive imbalance makes Vzz more positive, but uneven p orbitals, which aren't counted, often outweigh it.", "Where the asymmetry is near 1, Vzz's sign and axis say little."]}, "run_times": {"this_property": ["r²SCAN+U single point with electric field gradients (18 atoms, 192 k-points): 64 s on 4 vCPUs (Intel Xeon).", "r²SCAN+U single point (18 atoms, 192 k-points): 78 s on 4 vCPUs (Intel Xeon).", "Together these used 9.5 vCPU-minutes."]}}